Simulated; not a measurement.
{"formula": "AgZn2GaS4", "space_group": "I-42m", "property": "band gap under pressure", "method": {"name": "r²SCAN, from cells of slightly less and more volume with the shape and atoms relaxed, at 0 K", "program": "dft", "known_error": "In our tests of r²SCAN on nine mostly stiff crystals without moments, the gap's dE/d ln V was on average 1.0 eV from the measured one and its dE/dP 7 meV per GPa, though a soft crystal's error per GPa can be many times that."}, "notes": ["The remaining notes are on the crystal's structure and ground state.", "r²SCAN puts Cu's and Ag's filled d levels too high, so such a compound's gap is typically 0.6 to 1.1 eV too narrow, and can close."], "values": {"gap_slope_with_pressure_meV_per_GPa": 56.9, "gap_slope_with_log_volume_eV": -4.24, "least_direct_gap_slope_with_log_volume_eV": -4.24, "hydrostatic_bulk_modulus_GPa": 74.6}, "structure": {"cell": {"a": 5.553, "c": 10.636}, "sites": [["Ag", "2a", 0, 0, 0], ["Zn", "4d", 0, 0.5, 0.25], ["Ga", "2b", 0, 0, 0.5], ["S", "8i", 0.2313, 0.2313, 0.3702]], "relaxed_in": "r²SCAN", "starting_structure": "a calculated one, made by putting other elements into a structure from the Materials Project or the Crystallography Open Database and relaxing it with the learned potential PET-OMat"}, "ground_state": {"method": "r²SCAN", "program": "dft", "energy_above_hull_meV_per_atom": 10, "band_gap_eV": 2.04, "magnetic_order": "none"}, "notes_on_the_results": {"notes": ["With 2% less and more volume (steps of 0.02 in ln V), and the shape and atoms relaxed, the pressure changes by +1.56 and −1.42 GPa, which is a bulk modulus of 74.6 GPa. Each 1% of volume changes a by 0.32% and c by 0.35%.", "The r²SCAN gap changes by +85 meV when squeezed and by −84 meV when stretched, so dE/d ln V is −4.24 eV and dE/dP is 56.9 meV per GPa.", "The gap stays direct, so the least direct gap has nearly the same slope."]}, "run_times": {"this_property": ["r²SCAN relaxation in a fixed cell, 5 runs (8 atoms, 245 k-points): from 9 s (1 step) to 19 s (3 steps) on 4 vCPUs (AMD EPYC), summing to 68 s.", "r²SCAN single point with band energies, 3 runs (8 atoms, 75 k-points, bands at 40 k-points): 5 to 7 s each on 4 vCPUs (AMD EPYC), summing to 18 s.", "Together these used 5.7 vCPU-minutes."]}}